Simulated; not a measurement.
{"formula": "CaBi6O4(PO4)4", "space_group": "P-1", "property": "electric field gradients and quadrupole couplings", "method": {"name": "r²SCAN", "program": "dft", "known_error": "In our tests on 74 crystals, 83 quadrupole couplings of various elements lay typically 10% from the measured ones, and within 25% four times in five, though small ones can be far off."}, "notes": ["The gradients are for atoms at rest. Vzz is the tensor's principal value of largest size. A coupling is the size of eQVzz/h, for the isotope's tabulated quadrupole moment Q (Stone, IAEA, INDC(NDS)-0833, 2021, and for Bi arXiv:2503.19488). A site's number counts its element's sites in the structure's order. The gradients are calculated with harder PAW data than usual, which can change the gradients at elements other than Bi by about a tenth.", "Spin–orbit coupling is left out, which can move the gradients at and beside Bi. In our tests it moved some heavy elements' by next to nothing, and Bi's in Bi₂Se₃ by over half.", "The remaining notes are on the crystal's structure and ground state.", "With spin–orbit coupling a gap in r²SCAN is usually too narrow, so it needn't be nearer the real one than the gap without."], "values": {"sites": {"Ca": {"Vzz_1e21_V_per_m2": 2.62, "asymmetry": 0.69, "isotope": "43Ca", "quadrupole_coupling_size_MHz": 2.59, "highest_NQR_line_MHz": 0.526}, "Bi1": {"Vzz_1e21_V_per_m2": -67.1, "asymmetry": 0.37, "Vzz_axis": "towards a neighbouring O", "isotope": "209Bi", "quadrupole_coupling_size_MHz": 685, "highest_NQR_line_MHz": 113}, "Bi2": {"Vzz_1e21_V_per_m2": -45.7, "asymmetry": 0.28, "Vzz_axis": "at 16° to its shortest bond (to O)", "isotope": "209Bi", "quadrupole_coupling_size_MHz": 466, "highest_NQR_line_MHz": 77.2}, "Bi3": {"Vzz_1e21_V_per_m2": -34.0, "asymmetry": 0.26, "Vzz_axis": "at 17° to its shortest bond (to O)", "isotope": "209Bi", "quadrupole_coupling_size_MHz": 347, "highest_NQR_line_MHz": 57.5}, "P1": {"Vzz_1e21_V_per_m2": 0.74, "asymmetry": 0.48}, "P2": {"Vzz_1e21_V_per_m2": -1.05, "asymmetry": 0.43}, "O1": {"Vzz_1e21_V_per_m2": 7.94, "asymmetry": 0.65, "isotope": "17O", "quadrupole_coupling_size_MHz": 4.92, "highest_NQR_line_MHz": 1.38}, "O2": {"Vzz_1e21_V_per_m2": 8.65, "asymmetry": 0.28, "isotope": "17O", "quadrupole_coupling_size_MHz": 5.35, "highest_NQR_line_MHz": 1.58}, "O3": {"Vzz_1e21_V_per_m2": 8.2, "asymmetry": 0.12, "isotope": "17O", "quadrupole_coupling_size_MHz": 5.07, "highest_NQR_line_MHz": 1.52}, "O4": {"Vzz_1e21_V_per_m2": 8.41, "asymmetry": 0.66, "isotope": "17O", "quadrupole_coupling_size_MHz": 5.21, "highest_NQR_line_MHz": 1.46}, "O5": {"Vzz_1e21_V_per_m2": 8.23, "asymmetry": 0.4, "isotope": "17O", "quadrupole_coupling_size_MHz": 5.09, "highest_NQR_line_MHz": 1.48}, "O6": {"Vzz_1e21_V_per_m2": -5.63, "asymmetry": 0.78, "isotope": "17O", "quadrupole_coupling_size_MHz": 3.49, "highest_NQR_line_MHz": 0.957}, "O7": {"Vzz_1e21_V_per_m2": 8.23, "asymmetry": 0.11, "isotope": "17O", "quadrupole_coupling_size_MHz": 5.1, "highest_NQR_line_MHz": 1.53}, "O8": {"Vzz_1e21_V_per_m2": 8.01, "asymmetry": 0.35, "isotope": "17O", "quadrupole_coupling_size_MHz": 4.96, "highest_NQR_line_MHz": 1.45}, "O9": {"Vzz_1e21_V_per_m2": -2.79, "asymmetry": 0.56, "isotope": "17O", "quadrupole_coupling_size_MHz": 1.73, "highest_NQR_line_MHz": 0.492}, "O10": {"Vzz_1e21_V_per_m2": 9.07, "asymmetry": 0.21, "isotope": "17O", "quadrupole_coupling_size_MHz": 5.62, "highest_NQR_line_MHz": 1.67}}}, "structure": {"cell": {"a": 6.913, "b": 7.587, "c": 9.232, "alpha": 107.04, "beta": 93.77, "gamma": 112.47}, "sites": [["Ca", "1a", 0, 0, 0], ["Bi", "2i", 0.1895, 0.6973, 0.6748], ["Bi", "2i", 0.3372, 0.1327, 0.5123], ["Bi", "2i", 0.4315, 0.788, 0.0823], ["P", "2i", 0.0513, 0.2665, 0.7621], ["P", "2i", 0.3391, 0.3893, 0.2522], ["O", "2i", 0.0542, 0.7967, 0.4095], ["O", "2i", 0.1104, 0.8298, 0.146], ["O", "2i", 0.1205, 0.2432, 0.2692], ["O", "2i", 0.1491, 0.5008, 0.834], ["O", "2i", 0.225, 0.1846, 0.7603], ["O", "2i", 0.3192, 0.9079, 0.9015], ["O", "2i", 0.3446, 0.3136, 0.0794], ["O", "2i", 0.3589, 0.6086, 0.3078], ["O", "2i", 0.4472, 0.9713, 0.6349], ["O", "2i", 0.4798, 0.6212, 0.6483]], "relaxed_in": "r²SCAN", "starting_structure": "a measured one from the Crystallography Open Database"}, "ground_state": {"method": "r²SCAN", "program": "dft", "energy_above_hull_meV_per_atom": 0, "magnetic_order": "none"}, "notes_on_the_results": {"notes": ["By Löwdin's projections, Bi1's p orbital along the axis of Vzz holds 0.64 electrons, and the two across it 0.48 each on average; Bi2's p orbital along the axis of Vzz holds 0.59 electrons, and the two across it 0.48 each on average; Bi3's p orbital along the axis of Vzz holds 0.53 electrons, and the two across it 0.47 each on average. These counts move charge from anions to cations, so they compare only between sites with like neighbours, and to about 0.03 electron. In our tests an imbalance of under 0.2 electron followed the gradient poorly.", "The remaining notes are on the crystal's structure and ground state.", "Without spin–orbit coupling, a wide gap in r²SCAN of an oxide of Bi is typically within about 10% of the measured edge of absorption."]}, "run_times": {"this_property": ["r²SCAN single point with electric field gradients (31 atoms, 100 k-points, 800 eV cutoff): 51 s on 16 vCPUs (AMD EPYC).", "r²SCAN single point (31 atoms, 100 k-points): 27 s on 16 vCPUs (AMD EPYC).", "Together these used 21 vCPU-minutes."]}}